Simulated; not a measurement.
{"formula": "YHfN2", "space_group": "R-3m", "property": "plasma frequency and Fermi velocity", "method": {"name": "r²SCAN", "program": "The DFT code and BoltzTraP2 26.3.1", "known_error": "In our tests on 28 metals, its plasma frequencies missed the measured ones by 13% in the median and were mostly too high, most of all in the magnets Fe and FeSn, at 1.7 and 2.6 times the measured."}, "notes": ["BoltzTraP2 interpolated the bands from 396 irreducible k-points. The sums over the Fermi surface are at 300 K, without spin–orbit coupling. The plasma frequency is Drude's, unscreened. All electrons are taken to have one mean free path λ, which isn't calculated. Correlations that make electrons heavier are left out."], "structure": {"cell": {"a": 3.297, "c": 16.414}, "sites": [["Y", "3a", 0, 0, 0], ["Hf", "3b", 0, 0, 0.5], ["N", "6c", 0, 0, 0.2418]], "relaxed_in": "r²SCAN", "starting_structure": "a calculated one from the Alexandria database"}, "values": {"plasma_frequency_eV": 6.37, "rms_fermi_velocity_1e5_m_per_s": 9.71, "resistivity_times_mean_free_path_1e-16_ohm_m2": 12.1, "lowest_plasma_frequency_eV": 6.13, "highest_plasma_frequency_eV": 6.83, "resistivity_times_mean_free_path_along_best_axis_1e-16_ohm_m2": 10.7, "resistivity_times_mean_free_path_along_worst_axis_1e-16_ohm_m2": 12.9}, "ground_state": {"method": "r²SCAN", "program": "dft", "energy_above_hull_meV_per_atom": 0, "magnetic_order": "none"}, "notes_on_the_results": {"notes": ["The plasma frequency is 6.13 eV in the ab plane and 6.83 along c, with a root mean square of 6.37.", "The resistivity times λ is 12.9 × 10⁻¹⁶ Ω m² in the ab plane and 10.7 along c, with a harmonic mean of 12.1."]}, "run_times": {"this_property": ["r²SCAN single point with band energies, 3 runs (4 atoms, 864 k-points): from 5 s (bands at 144 k-points) to 8 s (bands at 396 k-points) on 4 vCPUs (AMD EPYC), summing to 20 s.", "BoltzTraP2, band interpolation and Boltzmann transport, 2 runs (4 atoms, 2 bands): 6 s (396 irreducible k-points) and 7 s (144 irreducible k-points) on 4 vCPUs (AMD EPYC).", "Together these used 2.2 vCPU-minutes."]}}